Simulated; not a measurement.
{"formula": "C12H22O4Pb", "space_group": "P-1", "property": "effective masses", "method": {"name": "r²SCAN+rVV10 without spin–orbit coupling or phonons, as the bare bands' conductivity masses, averaged over each edge's carriers at 300 K", "program": "The DFT code and BoltzTraP2 26.3.1"}, "notes": ["The layers lie in the ab plane.", "A carrier's mass is the harmonic mean over directions.", "The distance to the next band is the least at one k-point, among the states within 0.1 eV of the edge.", "A density-of-states mass gives the effective density of states at 300 K, and can lie under the conductivity mass where a band isn't parabolic.", "Spin–orbit coupling on its heavy atoms can change the masses markedly.", "Values are capped at 50 mₑ. A heavier mass is only rough, and the interpolation's noise can make it far too light.", "Coordinates of k are in the reciprocal axes of the conventional cell.", "The remaining notes are on the crystal's structure and ground state.", "The gap in r²SCAN+rVV10 is typically 20 to 30% too narrow, by our tests.", "With spin–orbit coupling a gap in r²SCAN+rVV10 is usually too narrow, so it needn't be nearer the real one than the gap without."], "caution": "Some of these results are doubtful; see the notes after them.", "values": {"electron_mass_mₑ": 3.1, "electron_masses_by_direction_mₑ": {"at 16° from a": 1.6, "at 17° from b": 3.1, "normal to the ab plane": "over 50"}, "electron_mass_within_layers_mₑ": 2.1, "electron_density_of_states_mass_mₑ": 2.7, "effective_density_of_conduction_states_at_300_K_per_cm3": 1.1e+20, "conduction_bottom_at": "zone-boundary point k = (0, 0, 0.5)", "distance_to_the_next_conduction_band_eV": 0.17, "hole_mass_mₑ": 3.3, "hole_masses_by_direction_mₑ": {"along b": 1.1, "along a": 32, "normal to the ab plane": "over 50"}, "hole_mass_within_layers_mₑ": 2.2, "hole_density_of_states_mass_mₑ": 5.6, "effective_density_of_valence_states_at_300_K_per_cm3": 3.3e+20, "valence_top_at": "near k = (0.31, −0.5, 0.5)", "distance_to_the_next_valence_band_eV": 0.05}, "structure": {"cell": {"a": 4.591, "b": 7.131, "c": 20.38, "alpha": 93.45, "beta": 85.18, "gamma": 90.31}, "sites": [["Pb", "2i", 0.2206, 0.2479, 0.4647], ["H", "2i", 0.0497, 0.0633, 0.2256], ["H", "2i", 0.031, 0.1933, 0.9926], ["H", "2i", 0.1108, 0.0496, 0.099], ["H", "2i", 0.1269, 0.8091, 0.301], ["H", "2i", 0.1872, 0.2919, 0.2261], ["H", "2i", 0.1868, 0.6291, 0.9638], ["H", "2i", 0.1576, 0.7794, 0.1744], ["H", "2i", 0.2302, 0.6105, 0.8371], ["H", "2i", 0.2342, 0.2825, 0.0999], ["H", "2i", 0.2808, 0.5884, 0.7123], ["H", "2i", 0.2474, 0.5744, 0.2993], ["H", "2i", 0.2422, 0.3463, 0.8908], ["H", "2i", 0.2936, 0.5507, 0.1742], ["H", "2i", 0.3074, 0.8645, 0.9659], ["H", "2i", 0.3613, 0.8411, 0.8387], ["H", "2i", 0.2844, 0.3285, 0.7652], ["H", "2i", 0.423, 0.8132, 0.7127], ["H", "2i", 0.3376, 0.332, 0.637], ["H", "2i", 0.4436, 0.6842, 0.0666], ["H", "2i", 0.3947, 0.121, 0.8929], ["H", "2i", 0.4306, 0.0905, 0.6392], ["H", "2i", 0.4223, 0.1, 0.7645], ["C", "2i", 0.0365, 0.1957, 0.0994], ["C", "2i", 0.0156, 0.7893, 0.7749], ["C", "2i", 0.0866, 0.764, 0.6494], ["C", "2i", 0.1142, 0.7748, 0.9629], ["C", "2i", 0.1601, 0.7575, 0.8378], ["C", "2i", 0.2161, 0.7364, 0.7135], ["C", "2i", 0.2774, 0.7486, 0.4224], ["C", "2i", 0.3221, 0.7206, 0.2991], ["C", "2i", 0.3602, 0.6985, 0.1737], ["C", "2i", 0.4816, 0.7669, 0.3611], ["C", "2i", 0.4486, 0.2697, 0.8894], ["C", "2i", 0.5121, 0.752, 0.2358], ["O", "2i", 0.1721, 0.5902, 0.4348], ["O", "2i", 0.1703, 0.173, 0.3495], ["O", "2i", 0.2107, 0.8934, 0.4602], ["O", "2i", 0.2326, 0.7202, 0.5948]], "relaxed_in": "r²SCAN+rVV10", "starting_structure": "a measured one from the Crystallography Open Database"}, "ground_state": {"method": "r²SCAN+rVV10", "program": "dft", "energy_above_hull_meV_per_atom": 56, "magnetic_order": "none"}, "notes_on_the_results": {"notes": ["Electrons, whose edge lies at the zone-boundary point k = (0, 0, 0.5): 1.56 mₑ at 16° from a, 3.15 at 17° from b and 16000 normal to the ab plane, with a harmonic mean of 3.13. Within the layers the mass runs from 1.56 mₑ at 16° from a to 3.15 at 17° from b, with a harmonic mean of 2.08. Their density-of-states mass, with all bands and valleys, is 2.66 mₑ. At the edge's own wavevector, the next band lies 0.26 eV higher. Among the states within 0.1 eV of the edge, that vertical distance falls to about 0.17 eV.", "Holes, whose edge lies at a point near k = (0.31, −0.5, 0.5): 1.14 mₑ along b, 32.4 along a and 8700 normal to the ab plane, with a harmonic mean of 3.31. Within the layers the mass runs from 1.14 mₑ along b to 32.4 along a, with a harmonic mean of 2.20. Their density-of-states mass, with all bands and valleys, is 5.58 mₑ. At the edge's own wavevector, the next band lies 0.19 eV lower. Among the states within 0.1 eV of the edge, that vertical distance falls to about 0.05 eV.", "HSE06 puts the valence top at zone-boundary point k = (0.5, −0.5, 0), so the holes' masses may differ from these.", "The remaining notes are on the crystal's structure and ground state.", "The crystal's relaxation moved far from the starting structure.", "Its volume ends 9% smaller than in the measured structure from which it began. The calculation leaves out thermal and zero-point expansion."], "on_the_method": {"known_error": "We have no test on bands as narrow as its electrons' and holes', whose masses depend strongly on the functional, and whose real carriers often hop as small polarons."}}, "run_times": {"this_property": ["r²SCAN+rVV10 single point with band energies, 6 runs (78 atoms, 18 k-points): from 32 s (bands at 1 k-point) to 2.6 min (bands at 320 k-points) on 16 vCPUs (Intel Xeon), summing to 6.7 min.", "BoltzTraP2, band interpolation and Boltzmann transport (78 atoms, 4 bands, 567 irreducible k-points): 5 s on 4 vCPUs (AMD EPYC).", "Together these used 1.8 vCPU-hours."]}}